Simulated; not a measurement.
{"formula": "V3WMn2", "space_group": "P4/mmm", "property": "altermagnetism and spin splitting", "method": {"name": "r²SCAN", "program": "dft", "known_error": "Its classing of a given order agreed with a second analysis for all 137 antiferromagnets in our tests, so it is as sure as the calculated order and structure."}, "notes": ["In the calculated order, spins are opposed in all of the Mn–V1 pairs at 2.58 Å and in all of the Mn–V2 pairs at 2.62 Å. An element's sites are numbered as they come in the structure. The real crystal's pattern can be another.", "The values leave out spin–orbit coupling.", "The remaining notes are on the crystal's structure and ground state.", "r²SCAN can give a metal moments that are too large, or that the real one lacks, and can choose the wrong order.", "r²SCAN's large moments on V made several metals' volumes over 5% too large in our tests."], "values": {"is_altermagnet": false, "largest_spin_moment_within_a_sphere_μB": 2.75}, "structure": {"cell": {"a": 3.019, "c": 9.024}, "sites": [["V", "1a", 0, 0, 0], ["V", "2g", 0, 0, 0.3296], ["W", "1d", 0.5, 0.5, 0.5], ["Mn", "2h", 0.5, 0.5, 0.1615]], "relaxed_in": "r²SCAN", "starting_structure": "a calculated one from the Alexandria database"}, "ground_state": {"method": "r²SCAN", "program": "dft", "energy_above_hull_meV_per_atom": 30, "magnetic_order": "antiferromagnetic"}, "notes_on_the_results": {"notes": ["It isn't an altermagnet, since a translation takes one spin's atoms to the other's, which makes the two spins' bands the same at every k-point. None of the orders that were searched is one."]}}